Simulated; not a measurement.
{"formula": "Zr5Ru4Ga", "space_group": "P4/mmm", "property": "optical response and colour of a metal", "method": {"name": "r²SCAN", "program": "dft", "known_error": "In our tests on 21 metals, its reflectance near 633 nm missed the measured one by 4 percentage points in the median, but by 19 to 28 in copper, TiN and AuAl₂, and in an earlier test by 38 in VN."}, "notes": ["The spectrum is that of independent particles, without local fields or spin–orbit coupling. The free electrons' damping isn't calculated, but taken as 0.1 eV. The transitions between bands are smeared by 0.1 eV, and their lifetimes, which would smooth peaks and dips, are left out.", "A reflectance is a flat surface's at normal incidence, and the colour is that of its mirror reflection in daylight. They and ε are means over polarisations. The film is free-standing and has that mean ε, and the sunlight is AM1.5G. The sphere is far smaller than the wavelength, and a value for a range is a mean over photon energy.", "The lowest plasmon is taken as the first energy at which ε₁ rises through zero with an ε₂ under 2, or under 5 if that zero is sharp. The strongest peak of energy loss can lie far higher. Over 8 eV ε₁ often grazes zero, so the plasmon can be many eV wide, and another zero could have counted. Its energy hasn't been tested against measurement."], "values": {"unscreened_plasma_energy_of_free_electrons_eV": 2.88, "least_unscreened_plasma_energy_over_polarisations_eV": 2.48, "polarisation_of_plasmon_and_onset": "across c", "lowest_plasmon_eV": 14.08, "interband_onset_eV": null, "reflectance_percent": {"450 nm": 50, "550 nm": 53, "633 nm": 56, "650 nm": 56}, "permittivity_at_633_nm": {"ε1": 4.6, "ε2": 27}, "interband_ε2": {"0.5 eV": 78, "0.75 eV": 58, "1 eV": 39, "1.25 eV": 30, "1.5 eV": 31, "2 eV": 26, "3 eV": 20, "5 eV": 13}, "colour_CIELAB": {"L*": 78, "a*": 2, "b*": 3, "C*": 3}, "sunlight_absorbed_by_an_opaque_piece_percent": 43, "daylight_through_a_10_nm_film_percent": 19, "width_of_hyperbolic_range_eV": 0.0, "absorption_of_a_small_sphere_in_water_um2_per_um3": {"400 to 700 nm": 11, "700 to 1350 nm": 4.1}, "mean_interband_ε2_from_800_to_2500_nm": 44}, "structure": {"cell": {"a": 3.268, "c": 16.481}, "sites": [["Zr", "1a", 0, 0, 0], ["Zr", "2g", 0, 0, 0.1969], ["Zr", "2g", 0, 0, 0.3924], ["Ru", "2h", 0.5, 0.5, 0.0983], ["Ru", "2h", 0.5, 0.5, 0.2955], ["Ga", "1d", 0.5, 0.5, 0.5]], "relaxed_in": "r²SCAN", "starting_structure": "a calculated one from the Alexandria database"}, "ground_state": {"method": "r²SCAN", "program": "dft", "energy_above_hull_meV_per_atom": 65, "magnetic_order": "none"}, "notes_on_the_results": {"notes": ["The free electrons' plasma energy is 2.88 eV (3.1 across c and 2.5 along c). The plasmon is given for light polarised across c, where the crystal conducts best. That polarisation's ε₁ first rises through zero at 0.43 eV, but with an ε₂ of 82 that is too damped to count as a plasmon. The lowest zero that is sharp, or has little loss, is the plasmon at 14.08 eV.", "For light polarised across c, the ε₂ of the transitions between bands is already over 1 at 0.3 eV, the lowest energy that is looked at, so no onset is given. A clear window, in which it stays under 1 just above the plasmon, is looked for only where the plasmon lies under 5 eV.", "At 633 nm, depending on the polarisation, it reflects 57% across c and 54% along c, a contrast of 3 points.", "The absorption of a small sphere of it in water has no strong, clear peak between 0.5 and 5 eV, but rises to 40 μm² per μm³ by 5 eV. The sphere's plasmon needs ε₁ near −3.5 and a small ε₂.", "From 0.85 eV to 1.15 eV, ε₁ is negative for one polarisation and positive for another, and that is the widest of several such stretches. But to count as hyperbolic it has to be larger in size than ε₂ in both, and no such range is 0.05 eV wide. Within that stretch it comes nearest at 0.98 eV, where ε is 3.2 + 38i across c and −3.9 + 46i along c."]}, "run_times": {"this_property": ["r²SCAN single point with independent-particle optics (10 atoms, 507 k-points, 168 bands, k·p interpolation between the k-points): 2.1 min on 4 vCPUs (AMD EPYC)."]}}